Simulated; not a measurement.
{"title": "The residual resistivity of Rh (fcc) with H between the sites, 12.0 for each 100 of all its sites", "composition, at.%": {"Rh": 89.3, "H": 10.7}, "the perfect crystal": "Rh (fcc), Fm-3m (225)", "series": ["The residual resistivity of Rh (fcc) with H between the sites", "The residual resistivity of Rh (fcc) with defects, about 12 for each 100 of all the crystal's sites", "The residual resistivity of conductors with H between the sites, about 12 for each 100 of all the crystal's sites"], "method": "The Kubo–Greenwood formula, summed by our own script on the levels and velocities of plane-wave PAW DFT in VASP 6.6.1, in r²SCAN, PBEsol and LDA, all on structures that PBEsol relaxed at 400 eV on 2×2×2 k-points. Each method has one self-consistent run on each cell, on 8 other inequivalent k-points, at 400 eV, with a Gaussian smearing of 0.1 eV and the PBE PAW datasets H and Rh. The runs have no spin, and no moments were tried. A periodic cell conducts perfectly by itself, so each one's conductivity, as a mean over directions, was summed with an added scattering rate η of 0.1 to 0.5 eV (a Lorentzian's half width), and fitted to 1/(ρ + aη) + cη. The result is the cells' mean ρ, and the extrapolation is our own. The atoms are at rest, so it leaves out phonons, as well as grain boundaries, surfaces, spin–orbit coupling and localisation beyond the cell.", "structures found by": "Three supercells of different shapes each had 208 Rh sites. In each, 25 H atoms were put at random, but at least 2.1 Å apart, on images of one place. That place is the lowest that the learned potential PET-MAD found for a lone one, by relaxing it from 3 holes and points between neighbours. Each cell was shaken and relaxed on PET-MAD, and PBEsol then relaxed its atoms and its cell. The disorder is frozen in, and wasn't annealed. We didn't calculate whether the crystal would hold so much, or would hold it in this form, so a real film may instead have other defects, clusters or a second phase.", "our tests": "We compared about 680 of our results with about 3 defects for each 100 sites, in PBEsol, with the dilute limit by another method and program, which they needn't match exactly. In hosts with ample carriers, about 530 defects with no spin gave a median of 0.99 times that limit, with four fifths between 0.78 and 1.22 times, and all between 0.3 and 2.5. Another 70 weak scatterers, whose limit is under 5 µΩ·cm, gave 0.8 to 2.3 times, and 34 that were run with spin 0.2 to 1.9. In semimetals and other hosts with few carriers, 46 gave 0.1 to 3.3 times. That leaves out the cases that we call unresolved and ten whose guests lay in another place, and no larger amount was compared. The functionals share these errors, so their spread is no bound on them.", "lab check": "This method narrowly passed its lab check on crystals. r²SCAN (or PBEsol, for three with moments) was off by a factor of 1.32 on average, where our limit for passing is 1.35, against the measured residual resistivities of 21 crystals with 2 to 26% of vacancies or solutes. It gave 0.6 to 1.3 times the measured value, but 3.5 times for one nitride whose perfect crystal is unstable. It put in the right order all ten pairs that differ only in amount, and whose measured values differ by over 20%. None had interstitials or exchanged atoms, and none was of NiAl, TiN, Ru, Mo, Rh or Ir.", "doubts": ["The perfect crystal should give zero, but gives 0.31 µΩ·cm in r²SCAN, 0.33 µΩ·cm in PBEsol and 0.32 µΩ·cm in LDA, as the fit can take low transitions between a crystal's own bands for scattering. This value may be too high by about as much.", "Some of these results are doubtful; see the notes after them."], "the methods' range, as % of their mean": 5, "the first cell": {"vectors, Å": [[3.808, -9.496, 9.501], [3.801, -7.618, -11.42], [13.302, 5.698, 0.01]], "atoms, Å": [["H", 13.3, -7.61, -0.01], ["H", 15.19, -0.02, -5.69], ["H", 13.3, 3.82, 0.02], ["H", 15.18, -5.7, 3.82], ["H", 13.29, -11.42, -3.82], ["H", 7.6, -5.72, -3.8], ["H", 7.6, -5.7, 0.04], ["H", 9.54, -11.4, 3.8], ["H", 3.79, -5.72, -7.61], ["H", 17.09, -9.51, 1.9], ["H", 15.2, -3.77, 5.71], ["H", 5.71, -11.37, 3.79], ["H", 9.5, 1.89, -1.9], ["H", 13.3, -0.03, 0.02], ["H", 13.31, -1.91, -5.71], ["H", 11.4, -1.94, -3.8], ["H", 11.4, -7.63, -5.71], ["H", 5.73, -9.52, -5.74], ["H", 17.11, -3.8, 3.81], ["H", 15.18, -3.85, -5.71], ["H", 5.71, -9.51, -1.89], ["H", 15.2, -7.6, 5.71], ["H", 9.5, -0.01, -3.79], ["H", 7.63, -5.73, -7.65], ["H", 19.01, -9.52, -0.03], ["Rh", 17.11, -3.83, -9.48], ["Rh", 17.11, -5.74, -7.62], ["Rh", 17.1, -7.62, -5.71], ["Rh", 15.23, -11.41, -3.82], ["Rh", 17.1, -9.5, -3.81], ["Rh", 19.01, -7.61, -3.81], ["Rh", 15.2, -13.32, -1.9], ["Rh", 17.09, -11.42, -1.92], ["Rh", 19.01, -9.5, -1.95], ["Rh", 11.39, -5.72, -9.52], ["Rh", 13.28, -3.83, -9.52], ["Rh", 15.19, -1.97, -9.53], ["Rh", 9.5, -9.53, -7.63], ["Rh", 11.4, -7.62, -7.66], ["Rh", 13.29, -5.73, -7.63], ["Rh", 15.2, -3.84, -7.66], ["Rh", 9.51, -11.42, -5.72], ["Rh", 11.4, -9.55, -5.73], ["Rh", 13.33, -7.62, -5.72], ["Rh", 15.21, -5.77, -5.71], ["Rh", 17.11, -3.84, -5.7], ["Rh", 9.52, -13.31, -3.82], ["Rh", 11.37, -11.42, -3.82], ["Rh", 13.31, -9.49, -3.81], ["Rh", 15.21, -7.62, -3.81], ["Rh", 17.1, -5.74, -3.8], ["Rh", 9.52, -15.21, -1.93], ["Rh", 11.4, -13.32, -1.92], ["Rh", 13.3, -11.41, -1.89], ["Rh", 15.21, -9.51, -1.92], ["Rh", 17.1, -7.61, -1.93], ["Rh", 15.19, -11.43, -0.03], ["Rh", 17.06, -9.51, -0.06], ["Rh", 19.02, -7.56, -0.03], ["Rh", 5.72, -7.62, -9.54], ["Rh", 7.61, -5.72, -9.57], ["Rh", 9.5, -3.82, -9.53], ["Rh", 5.72, -9.53, -7.66], ["Rh", 7.61, -7.66, -7.63], ["Rh", 9.54, -5.72, -7.63], ["Rh", 11.38, -3.83, -7.63], ["Rh", 13.28, -1.97, -7.66], ["Rh", 15.21, -0.01, -7.63], ["Rh", 5.71, -11.47, -5.72], ["Rh", 7.65, -9.53, -5.72], ["Rh", 9.48, -7.63, -5.72], ["Rh", 11.39, -5.69, -5.72], ["Rh", 13.27, -3.87, -5.71], ["Rh", 15.24, -1.94, -5.69], ["Rh", 7.62, -11.43, -3.82], ["Rh", 9.51, -9.52, -3.81], ["Rh", 11.4, -7.62, -3.77], ["Rh", 13.3, -5.72, -3.79], ["Rh", 15.21, -3.84, -3.75], ["Rh", 7.62, -13.3, -1.93], ["Rh", 9.51, -11.41, -1.92], ["Rh", 11.39, -9.52, -1.92], ["Rh", 13.31, -7.61, -1.94], ["Rh", 15.21, -5.72, -1.91], ["Rh", 17.07, -3.82, -1.9], ["Rh", 7.66, -15.2, -0.07], ["Rh", 9.52, -13.29, -0.04], ["Rh", 11.4, -11.41, -0.02], ["Rh", 13.3, -9.55, -0.02], ["Rh", 15.23, -7.6, -0.03], ["Rh", 17.1, -5.71, -0.01], ["Rh", 13.3, -11.42, 1.87], ["Rh", 15.16, -9.51, 1.88], ["Rh", 17.1, -7.56, 1.86], ["Rh", 3.82, -7.66, -7.64], ["Rh", 5.71, -5.71, -7.63], ["Rh", 7.61, -3.78, -7.63], ["Rh", 5.7, -7.6, -5.7], ["Rh", 7.61, -5.71, -5.71], ["Rh", 9.5, -3.82, -5.72], ["Rh", 11.36, -1.94, -5.75], ["Rh", 13.28, 0.02, -5.68], ["Rh", 5.71, -9.53, -3.81], ["Rh", 7.62, -7.65, -3.81], ["Rh", 9.53, -5.71, -3.8], ["Rh", 11.4, -3.86, -3.79], ["Rh", 13.33, -1.93, -3.74], ["Rh", 15.23, -0.01, -3.74], ["Rh", 5.71, -11.45, -1.93], ["Rh", 7.65, -9.51, -1.91], ["Rh", 9.52, -7.62, -1.91], ["Rh", 11.4, -5.71, -1.9], ["Rh", 13.31, -3.83, -1.89], ["Rh", 15.22, -1.92, -1.89], ["Rh", 7.63, -11.41, -0.02], ["Rh", 9.51, -9.51, -0.01], ["Rh", 11.37, -7.61, -0.01], ["Rh", 13.3, -5.67, 0.0], ["Rh", 15.21, -3.8, 0.0], ["Rh", 7.64, -13.26, 1.87], ["Rh", 9.52, -11.4, 1.84], ["Rh", 11.4, -9.5, 1.88], ["Rh", 13.28, -7.6, 1.92], ["Rh", 15.2, -5.69, 1.85], ["Rh", 17.11, -3.78, 1.85], ["Rh", 13.28, -9.51, 3.74], ["Rh", 15.2, -7.62, 3.75], ["Rh", 17.12, -5.72, 3.79], ["Rh", 3.85, -5.71, -5.67], ["Rh", 5.7, -3.82, -5.7], ["Rh", 7.63, -1.92, -5.72], ["Rh", 3.81, -7.61, -3.78], ["Rh", 5.67, -5.71, -3.79], ["Rh", 7.6, -3.78, -3.79], ["Rh", 9.46, -1.95, -3.8], ["Rh", 11.43, -0.02, -3.79], ["Rh", 13.35, 1.9, -3.76], ["Rh", 5.69, -7.58, -1.9], ["Rh", 7.61, -5.71, -1.89], ["Rh", 9.5, -3.81, -1.88], ["Rh", 11.4, -1.93, -1.85], ["Rh", 13.33, -0.01, -1.9], ["Rh", 5.71, -9.5, 0.03], ["Rh", 7.62, -7.64, 0.0], ["Rh", 9.54, -5.7, 0.0], ["Rh", 11.4, -3.81, 0.01], ["Rh", 13.31, -1.95, 0.01], ["Rh", 15.25, 0.0, 0.01], ["Rh", 5.72, -11.4, 1.84], ["Rh", 7.62, -9.48, 1.88], ["Rh", 9.51, -7.61, 1.9], ["Rh", 11.39, -5.69, 1.9], ["Rh", 13.29, -3.79, 1.89], ["Rh", 15.2, -1.89, 1.9], ["Rh", 7.62, -11.39, 3.8], ["Rh", 9.51, -9.46, 3.79], ["Rh", 11.39, -7.59, 3.78], ["Rh", 13.24, -5.69, 3.78], ["Rh", 15.17, -3.75, 3.77], ["Rh", 13.25, -7.58, 5.67], ["Rh", 15.21, -5.69, 5.75], ["Rh", 17.16, -3.77, 5.76], ["Rh", 1.92, -3.79, -5.69], ["Rh", 3.82, -3.8, -3.77], ["Rh", 5.7, -1.9, -3.75], ["Rh", 7.55, -0.01, -3.8], ["Rh", 3.81, -5.71, -1.89], ["Rh", 5.69, -3.79, -1.89], ["Rh", 7.59, -1.91, -1.88], ["Rh", 9.48, -0.05, -1.84], ["Rh", 11.43, 1.89, -1.85], ["Rh", 13.33, 3.81, -1.91], ["Rh", 3.8, -7.6, 0.0], ["Rh", 5.67, -5.7, 0.01], ["Rh", 7.6, -3.76, 0.01], ["Rh", 9.5, -1.92, 0.02], ["Rh", 11.37, -0.02, 0.03], ["Rh", 13.32, 1.89, 0.02], ["Rh", 5.71, -7.59, 1.9], ["Rh", 7.61, -5.7, 1.95], ["Rh", 9.51, -3.8, 1.91], ["Rh", 11.39, -1.91, 1.92], ["Rh", 13.31, 0.0, 1.95], ["Rh", 5.75, -9.44, 3.8], ["Rh", 7.62, -7.59, 3.8], ["Rh", 9.5, -5.7, 3.8], ["Rh", 11.4, -3.79, 3.8], ["Rh", 13.29, -1.89, 3.8], ["Rh", 15.21, 0.0, 3.8], ["Rh", 5.74, -11.39, 5.76], ["Rh", 7.62, -9.48, 5.72], ["Rh", 9.51, -7.59, 5.7], ["Rh", 11.39, -5.69, 5.69], ["Rh", 13.25, -3.78, 5.71], ["Rh", 15.2, -1.84, 5.72], ["Rh", 11.36, -7.6, 7.62], ["Rh", 13.28, -5.66, 7.62], ["Rh", 15.2, -3.78, 7.64], ["Rh", 1.93, -3.8, -1.89], ["Rh", 3.81, -1.89, -1.89], ["Rh", 5.7, 0.0, -1.89], ["Rh", 3.81, -3.8, 0.01], ["Rh", 5.7, -1.9, 0.01], ["Rh", 7.59, -0.01, 0.02], ["Rh", 9.49, 1.89, 0.05], ["Rh", 11.37, 3.8, 0.01], ["Rh", 3.81, -5.7, 1.9], ["Rh", 5.7, -3.8, 1.91], ["Rh", 7.6, -1.91, 1.91], ["Rh", 9.5, -0.01, 1.91], ["Rh", 11.39, 1.88, 1.92], ["Rh", 3.82, -7.55, 3.79], ["Rh", 5.71, -5.7, 3.8], ["Rh", 7.6, -3.8, 3.8], ["Rh", 9.5, -1.9, 3.8], ["Rh", 11.4, -0.01, 3.8], ["Rh", 5.73, -7.58, 5.71], ["Rh", 7.61, -5.7, 5.7], ["Rh", 9.5, -3.8, 5.66], ["Rh", 11.4, -1.89, 5.7], ["Rh", 5.74, -9.48, 7.6], ["Rh", 7.61, -7.59, 7.6], ["Rh", 9.5, -5.73, 7.6], ["Rh", 1.96, -1.9, 0.0], ["Rh", 3.81, 0.0, 0.0], ["Rh", 5.7, 1.9, 0.01], ["Rh", 1.92, -3.81, 1.91], ["Rh", 3.81, -1.9, 1.9], ["Rh", 5.71, -0.01, 1.89], ["Rh", 3.82, -3.81, 3.79], ["Rh", 3.82, -5.7, 5.7], ["Rh", 3.82, -7.57, 7.6], ["Rh", 7.63, -17.07, -1.93]]}, "notes_on_the_results": {"doubts": ["In r²SCAN, PBEsol and LDA a higher range of η moves the value by over 20%."]}, "run_times": ["relaxations with the learned potential PET-MAD, and not DFT, 5 runs (59 to 233 atoms): 24 to 40 s each on 4 vCPUs (AMD EPYC).", "PBEsol relaxation, in VASP, 4 runs (208 to 233 atoms): 1,520 to 2,567 s each on 32 vCPUs (AMD EPYC, Intel Xeon).", "r²SCAN single point with optical matrix elements, in VASP, 6 runs (208 to 233 atoms): 2,583 to 6,849 s each on 32 vCPUs (AMD EPYC).", "PBEsol single point with optical matrix elements, in VASP, 6 runs (208 to 233 atoms): 1,540 to 5,788 s each on 32 vCPUs (AMD EPYC, Intel Xeon).", "LDA single point with optical matrix elements, in VASP, 6 runs (208 to 233 atoms): 1,987 to 4,719 s each on 32 vCPUs (AMD EPYC)."]}